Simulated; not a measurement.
{"formula": "Sc4Pd2Pt", "space_group": "R-3m", "property": "relaxed structure and formation energy", "method": {"name": "r²SCAN", "program": "dft", "known_error": "On alloys and other crystals with few anions or none in our tests, it missed measured formation enthalpies by 0.05 eV per atom and volumes by 1.5% on average. Its competing phases and elements may have used any of our builds. Put on one zero, their energies agreed within 0.13 meV per atom in nine of ten, but about one magnetic run in fifty ended in another state."}, "notes": ["A learned potential took the relaxation's first steps, and DFT finished it. No distortion of lower symmetry was looked for, except any that an order of spins or orbitals brings, so the crystal may be unstable against one.", "The values with spin–orbit coupling rest on a further run, with no atom moved. All the others leave it out.", "The hull is built from a list of measured and predicted phases of these elements, in the same method. Most of those were relaxed by a learned potential and then loosely by DFT, which in a few left the potential's cell as it was.", "In our tests the cohesive energies of 22 transition metals missed by 0.4 eV per atom on average, and a compound carries its elements' errors in proportion.", "The states at the Fermi level are averaged over about 0.1 eV.", "A label such as Sc1 counts that element's sites, in the structure's order.", "The formation energy is relative to hcp Sc (ferromagnetic in r²SCAN, unlike the real metal; the moments lower that metal by about 40 meV per Sc atom), fcc Pd (ferromagnetic in r²SCAN, unlike the real metal; the moments lower that metal by about 10 meV per Pd atom) and fcc Pt.", "Our list of phases has no other structure of this formula, so none was compared."], "values": {"formation_energy_eV_per_atom": -0.882, "energy_above_hull_meV_per_atom": 86, "cohesive_energy_eV_per_atom": 5.17, "band_gap_eV": 0.0, "states_at_fermi_level_per_eV_per_atom": 0.61, "unenhanced_sommerfeld_coefficient_mJ_per_K2_per_mol_of_atoms": 1.43, "density_g_per_cm3": 7.09, "volume_Å3_per_atom": 19.66, "magnetic_order": "none", "formation_energy_with_spin_orbit_eV_per_atom": -0.878, "band_gap_with_spin_orbit_eV": 0.0, "states_at_fermi_level_with_spin_orbit_per_eV_per_atom": 0.59, "dimensions_of_bonding": 3, "is_polar": false, "nearest_neighbours_Å": {"Sc–Pd": 2.79, "Sc–Pt": 2.83}, "neighbours": {"Sc1": "4 Pd (1 at 2.83 and 3 at 2.84 Å), 1 Pt at 2.84 Å and 6 Sc (3 at 3.22 and 3 at 3.24 Å)", "Sc2": "4 Pd (3 at 2.79 and 1 at 2.82 Å), 3 Pt at 2.83 Å and 6 Sc (3 at 3.24 and 3 at 3.31 Å)", "Pd": "8 Sc at 2.79 to 2.84 Å and 3 Pt at 3.23 Å", "Pt": "8 Sc (6 at 2.83 and 2 at 2.84 Å) and 6 Pd at 3.23 Å"}, "lowest_mixture_of_other_formulas": [{"formula": "ScPd", "space_group": "Pm-3m", "share_of_atoms": 0.571, "formation_energy_eV_per_atom": -0.908, "structure_is_from": "the Materials Project"}, {"formula": "Sc2Pt", "space_group": "Pnma", "share_of_atoms": 0.429, "formation_energy_eV_per_atom": -1.047, "structure_is_from": "the Materials Project"}], "energy_above_that_mixture_meV_per_atom": 86}, "structure": {"cell": {"a": 4.601, "c": 22.52}, "sites": [["Sc", "6c", 0, 0, 0.1263], ["Sc", "6c", 0, 0, 0.3773], ["Pd", "6c", 0, 0, 0.2518], ["Pt", "3a", 0, 0, 0]], "relaxed_in": "r²SCAN", "before_relaxation": {"source": "a calculated one from the Alexandria database", "space_group": "R-3m", "cell": {"a": 4.624, "c": 22.574}, "sites": [["Sc", "6c", 0, 0, 0.1267], ["Sc", "6c", 0, 0, 0.3775], ["Pd", "6c", 0, 0, 0.2515], ["Pt", "3a", 0, 0, 0]]}}, "notes_on_the_results": {"notes": ["No lower state came from starting with parallel spins."]}, "run_times": {"relaxation_and_ground_state": ["The learned potential PET-MAD, first guess at the structure, which DFT may not use (7 atoms): 11 s on 4 vCPUs (Intel Xeon).", "r²SCAN single point, 5 runs (7 atoms): from 7 s (256 k-points, light settings) to 33 s (256 k-points, spin-polarised, light settings) on 4 vCPUs, summing to 1.8 min.", "r²SCAN relaxation (7 atoms, 256 k-points, 4 steps): 15 s on 4 vCPUs (Intel Xeon).", "r²SCAN single point with band energies (7 atoms, 392 k-points, bands at 154 k-points): 20 s on 4 vCPUs (Intel Xeon).", "r²SCAN single point with density of states (7 atoms, 196 k-points, 1,568-point k-mesh for the density of states): 20 s on 4 vCPUs (Intel Xeon).", "r²SCAN+SOC single point with density of states (7 atoms, 196 k-points, 1,568-point k-mesh for the density of states): 18 s on 16 vCPUs (AMD EPYC).", "Together these used 16 vCPU-minutes."]}}